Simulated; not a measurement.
{"material": "amorphous SiO₂/largely crystalline HfO₂ with an oxide layer of 75% Ba and 25% Nb", "family": "dipole layers between amorphous silica and largely crystalline hafnia", "design": {"dopant": "Nb", "codopant": "Ba", "share": 75}, "added_cations_1e14_per_cm2": {"Ba": 5.44, "Nb": 1.81}, "method": "Learned potentials made this structure. NEP89 quenched the two films, and PET-MAD relaxed them, and then, with every mass set to 25 u, melted the middle of the stack at 5000 K, held it at 3200 K for 4.5 ps, cooled it to 1400 K in 9 ps and then to 100 K, and relaxed it. r²SCAN at 500 eV (PAW, Γ point, dipole correction) then relaxed it for up to 12 steps, towards 0.12 eV/Å. Atoms tagged 0 stayed where the potentials put them, and those tagged 2 moved as one body. The undoped stacks' and crystalline oxides' values were calculated beforehand in the DFT code, with the same PAW files. A threshold shift is the vacuum step of a blank, which is the same stack with a layer of HfO₂, less this stack's.", "check_against_measurements": "This method missed its check: for six elements, differences between mean shifts were 0.32 V off, where 0.25 was allowed and predicting no change gives 0.44. That supports a large change's direction, and not its size. The other quantities are unchecked. No measured shift was compared for Ba. No measured shift was compared for Nb.", "limits": "There is no silicon channel, gate metal or fixed charge, and the layer was put at the interface by hand. The potentials have no explicit long-range electrostatics. PET-MAD's energies favour large dipoles more than r²SCAN's do, so it probably exaggerates differences between layers. The slab's free faces can set its gap. The melt's height is fixed by an assumed volume for each oxide, which the added thickness mostly repeats.", "note": "This is one small glass. Its step scatters from glass to glass by 0.6 to 1.2 V, depending on the layer, so only the mean of many is a prediction. A state's shares are as the DFT code divides it among the atoms, and another division would give other shares.", "zero_of_the_shifts": "The blank only adds HfO₂ to HfO₂, which should shift nothing, yet its vacuum step lies 0.26 ± 0.05 V from that of the stack with no layer, for an unknown cause. So the zero of these shifts is unsure by about that much, and those from the blank were mostly more negative than the measured ones.", "threshold_shift_of_all_cells_V": {"mean": -1.18, "standard_error": 0.075, "cells": 127, "mean_from_the_stack_with_no_layer": -0.92}, "r2SCAN": {"vacuum_step_hafnia_less_silica_eV": -0.164, "slab_gap_eV": 3.78, "highest_filled_state_shares": {"O": 0.94, "Si": 0.0, "Hf": 0.04, "Ba": 0.02, "Nb": 0.0}, "lowest_empty_state_shares": {"O": 0.32, "Si": 0.01, "Hf": 0.04, "Ba": 0.02, "Nb": 0.61}, "threshold_shift_V": -1.007, "largest_force_left_eV_per_angstrom": 0.095, "dopants": {"Ba": {"effective_coordination_number": 5.3, "oxygen_bond_angstrom": 2.684, "share_of_its_oxygens_on_Si": 0.65, "share_of_its_oxygens_on_Hf": 0.38}, "Nb": {"effective_coordination_number": 4.74, "oxygen_bond_angstrom": 1.918, "share_of_its_oxygens_on_Si": 0.2, "share_of_its_oxygens_on_Hf": 0.6}}, "Si_O_Si_bridges": 42, "oxygens_on_one_Si": 12, "O_O_bonds": 0}, "structure_from_the_learned_potentials": {"cell_angstrom": [10.5, 10.5, 30.0], "elements": "O O O O O Si Si O O O O O O O Si O O Si O O O Si Si Si Si O O Si O O O Si O Si O O O O O O O Si O O O Si O Si O O Si Si O O Si O Si O O Si Si O O O Si O Si O O Si O Si Hf Hf Hf Hf Hf O O O O Hf O O Hf O Hf Hf Hf O O O O Hf O Hf O O O O O O O O O O O O O O O Hf Hf O Hf O Hf O O O Hf O Hf O O O O Hf O Hf O Hf Hf Hf O O O O O O O O O Hf O O Ba O O O Ba O O Nb O Ba Ba O Ba O Ba Nb O", "tags": "1110111100111110000111101000101100000110110110000100000100101100011000012121212121222121221112221112222122112112122122121111221111112122122122111111111111111111111", "positions_angstrom": [[2.457, 10.303, 10.559], [2.602, 7.741, 10.759], [2.254, 4.497, 10.228], [6.349, 4.383, 5.972], [6.948, 8.925, 9.553], [3.551, 7.355, 12.114], [2.83, 3.12, 11.033], [4.972, 6.652, 11.66], [3.03, 7.819, 6.325], [0.044, 4.913, 8.703], [10.459, 0.348, 10.085], [1.467, 2.209, 11.079], [7.61, 9.974, 11.968], [7.088, 4.872, 11.429], [3.708, 9.332, 14.387], [4.617, 9.996, 6.493], [5.6, 1.878, 5.979], [1.66, 4.864, 8.759], [2.139, 3.711, 7.727], [8.864, 8.415, 18.807], [7.573, 7.359, 11.627], [7.626, 3.363, 11.088], [2.498, 8.946, 9.66], [7.954, 4.515, 6.237], [6.44, 6.299, 11.064], [3.749, 8.804, 8.674], [10.024, 2.492, 7.658], [2.183, 3.877, 6.106], [6.429, 2.665, 10.22], [4.959, 3.397, 8.052], [10.424, 8.272, 13.477], [1.154, 0.637, 11.134], [3.728, 3.622, 5.676], [8.817, 10.15, 6.373], [9.662, 0.844, 5.641], [1.021, 2.878, 5.511], [1.15, 9.013, 8.671], [7.786, 2.556, 12.433], [6.379, 6.407, 9.445], [2.187, 6.271, 8.164], [2.087, 9.445, 14.636], [9.148, 4.892, 16.044], [5.723, 0.973, 8.451], [9.41, 8.551, 10.222], [3.953, 8.812, 12.822], [6.803, 7.678, 8.524], [1.872, 5.429, 5.698], [10.202, 9.527, 9.155], [5.679, 7.827, 7.355], [4.318, 8.145, 15.331], [5.149, 3.364, 6.424], [10.038, 2.383, 6.03], [9.385, 9.998, 7.874], [8.171, 4.303, 7.852], [5.798, 0.552, 6.869], [3.893, 2.246, 10.086], [9.48, 3.697, 8.6], [8.848, 3.365, 5.491], [0.811, 0.18, 12.648], [4.233, 8.568, 7.16], [7.886, 8.844, 10.923], [8.975, 3.398, 10.122], [7.244, 10.468, 6.49], [8.555, 5.945, 5.72], [9.135, 7.288, 6.44], [3.466, 3.315, 12.448], [5.24, 2.331, 9.2], [8.223, 7.359, 7.798], [0.26, 7.228, 6.617], [1.817, 6.752, 6.653], [8.934, 8.699, 5.638], [0.591, 9.659, 13.939], [1.052, 1.365, 24.073], [8.044, 3.076, 18.875], [3.647, 3.115, 22.988], [4.954, 8.35, 20.342], [8.895, 6.615, 22.965], [6.492, 1.233, 18.429], [2.53, 4.863, 22.693], [6.375, 6.467, 20.155], [7.775, 4.866, 22.68], [2.684, 6.18, 18.971], [5.018, 3.119, 24.462], [7.46, 10.109, 24.498], [6.312, 1.363, 24.084], [0.897, 9.942, 19.81], [3.648, 6.616, 22.986], [10.47, 1.209, 20.278], [8.893, 10.114, 22.964], [2.204, 3.112, 24.509], [4.691, 5.18, 15.717], [3.795, 6.632, 20.853], [4.023, 3.072, 20.954], [6.312, 4.864, 24.082], [10.262, 3.114, 24.44], [1.056, 4.862, 24.075], [4.1, 4.7, 18.917], [6.308, 8.623, 18.792], [0.908, 6.906, 19.674], [5.057, 1.371, 22.503], [5.057, 8.365, 22.501], [7.461, 6.615, 24.496], [2.203, 6.615, 24.502], [6.42, 10.238, 20.692], [7.776, 8.364, 22.677], [10.304, 1.368, 22.483], [1.652, 4.452, 19.912], [1.162, 1.994, 18.901], [10.305, 8.369, 22.485], [9.156, 6.687, 20.925], [9.432, 3.09, 20.677], [6.314, 8.362, 24.08], [10.239, 8.4, 20.343], [7.46, 3.116, 24.498], [1.056, 8.366, 24.073], [6.589, 3.042, 20.378], [3.645, 10.118, 22.985], [5.016, 10.118, 24.457], [2.117, 5.027, 17.422], [2.202, 10.115, 24.506], [4.805, 1.304, 16.818], [8.841, 4.966, 19.11], [5.145, 1.375, 20.355], [9.05, 10.137, 20.843], [10.263, 6.616, 24.439], [5.016, 6.616, 24.461], [3.927, 10.074, 20.792], [7.712, 6.654, 18.604], [4.085, 9.999, 17.288], [5.372, 4.688, 20.403], [6.588, 9.609, 16.38], [10.354, 5.044, 20.408], [8.893, 3.116, 22.965], [2.631, 3.262, 18.406], [2.529, 1.367, 22.69], [10.304, 4.863, 22.487], [8.78, 3.518, 16.918], [2.531, 8.368, 22.692], [5.055, 4.869, 22.502], [4.082, 1.808, 18.699], [10.26, 10.12, 24.439], [7.776, 1.364, 22.687], [3.929, 7.739, 18.517], [7.639, 10.17, 19.191], [7.689, 5.055, 15.136], [3.07, 2.324, 16.541], [5.498, 1.026, 12.404], [4.422, 0.259, 14.661], [6.567, 4.494, 18.197], [10.187, 10.353, 15.084], [8.25, 8.04, 14.988], [6.068, 2.686, 15.895], [2.581, 6.446, 12.966], [5.266, 8.47, 16.991], [9.043, 1.226, 18.822], [8.799, 2.049, 14.668], [0.243, 6.4, 11.948], [6.465, 6.832, 16.962], [2.479, 4.418, 14.761], [10.263, 4.564, 14.939], [1.511, 10.406, 17.301], [6.221, 4.56, 16.285], [9.121, 6.285, 16.873]]}, "structure_after_r2SCAN": {"cell_angstrom": [10.5, 10.5, 30.0], "elements": "O O O O O Si Si O O O O O O O Si O O Si O O O Si Si Si Si O O Si O O O Si O Si O O O O O O O Si O O O Si O Si O O Si Si O O Si O Si O O Si Si O O O Si O Si O O Si O Si Hf Hf Hf Hf Hf O O O O Hf O O Hf O Hf Hf Hf O O O O Hf O Hf O O O O O O O O O O O O O O O Hf Hf O Hf O Hf O O O Hf O Hf O O O O Hf O Hf O Hf Hf Hf O O O O O O O O O Hf O O Ba O O O Ba O O Nb O Ba Ba O Ba O Ba Nb O", "tags": "1110111100111110000111101000101100000110110110000100000100101100011000012121212121222121221112221112222122112112122122121111221111112122122122111111111111111111111", "positions_angstrom": [[2.44, 10.22, 10.595], [2.606, 7.606, 10.642], [2.267, 4.446, 10.209], [6.349, 4.383, 5.972], [6.916, 8.909, 9.577], [3.572, 7.186, 11.95], [2.865, 3.049, 10.957], [4.973, 6.445, 11.521], [3.03, 7.819, 6.325], [0.044, 4.913, 8.703], [10.461, 0.351, 10.074], [1.492, 2.173, 11.094], [7.7, 9.886, 12.028], [7.185, 4.832, 11.387], [3.792, 9.119, 14.12], [4.617, 9.996, 6.493], [5.6, 1.878, 5.979], [1.66, 4.864, 8.759], [2.139, 3.711, 7.727], [9.281, 8.233, 18.332], [7.541, 7.318, 11.594], [7.645, 3.313, 11.048], [2.484, 8.888, 9.657], [7.954, 4.515, 6.237], [6.473, 6.217, 10.997], [3.749, 8.804, 8.674], [10.024, 2.492, 7.658], [2.183, 3.877, 6.106], [6.396, 2.691, 10.196], [4.959, 3.397, 8.052], [10.514, 8.126, 13.062], [1.157, 0.598, 11.129], [3.728, 3.622, 5.676], [8.817, 10.15, 6.373], [9.662, 0.844, 5.641], [1.021, 2.878, 5.511], [1.15, 9.013, 8.671], [7.802, 2.445, 12.34], [6.432, 6.357, 9.384], [2.187, 6.271, 8.164], [2.172, 9.186, 14.354], [9.444, 4.733, 15.463], [5.723, 0.973, 8.451], [9.387, 8.542, 10.169], [4.056, 8.65, 12.566], [6.803, 7.678, 8.524], [1.872, 5.429, 5.698], [10.202, 9.527, 9.155], [5.679, 7.827, 7.355], [4.431, 7.941, 15.043], [5.149, 3.364, 6.424], [10.038, 2.383, 6.03], [9.385, 9.998, 7.874], [8.171, 4.303, 7.852], [5.798, 0.552, 6.869], [3.838, 2.152, 9.965], [9.48, 3.697, 8.6], [8.848, 3.365, 5.491], [0.783, 0.184, 12.644], [4.233, 8.568, 7.16], [7.91, 8.799, 10.915], [9.001, 3.337, 10.101], [7.244, 10.468, 6.49], [8.555, 5.945, 5.72], [9.135, 7.288, 6.44], [3.629, 3.213, 12.307], [5.227, 2.319, 9.18], [8.223, 7.359, 7.798], [0.26, 7.228, 6.617], [1.817, 6.752, 6.653], [8.934, 8.699, 5.638], [0.659, 9.42, 13.731], [1.529, 1.193, 23.613], [8.495, 2.932, 18.391], [4.123, 2.943, 22.528], [5.432, 8.199, 19.887], [9.372, 6.443, 22.505], [6.958, 1.038, 17.944], [3.007, 4.692, 22.232], [6.844, 6.303, 19.64], [8.252, 4.694, 22.22], [3.112, 6.004, 18.585], [5.494, 2.947, 24.001], [7.936, 9.937, 24.038], [6.788, 1.192, 23.624], [1.313, 9.776, 19.369], [4.124, 6.445, 22.525], [10.891, 1.04, 19.86], [9.37, 9.943, 22.504], [2.681, 2.941, 24.049], [5.045, 4.992, 15.189], [4.286, 6.445, 20.408], [4.464, 2.902, 20.468], [6.789, 4.693, 23.621], [10.738, 2.943, 23.98], [1.533, 4.69, 23.615], [4.588, 4.562, 18.45], [6.737, 8.49, 18.274], [1.318, 6.752, 19.168], [5.534, 1.199, 22.042], [5.534, 8.193, 22.041], [7.937, 6.443, 24.036], [2.679, 6.443, 24.042], [6.881, 10.038, 20.229], [8.253, 8.192, 22.217], [10.781, 1.196, 22.023], [2.138, 4.337, 19.562], [1.622, 1.856, 18.568], [10.781, 8.197, 22.025], [9.619, 6.502, 20.472], [9.863, 2.936, 20.214], [6.79, 8.19, 23.62], [10.662, 8.221, 19.876], [7.937, 2.944, 24.038], [1.533, 8.194, 23.612], [7.047, 2.895, 19.875], [4.122, 9.946, 22.524], [5.493, 9.946, 23.996], [2.52, 4.827, 17.076], [2.678, 9.944, 24.045], [5.172, 1.055, 16.42], [9.309, 4.804, 18.585], [5.627, 1.2, 19.913], [9.484, 9.964, 20.38], [10.74, 6.444, 23.979], [5.493, 6.445, 24.001], [4.394, 9.907, 20.338], [8.117, 6.483, 18.03], [4.368, 9.818, 17.022], [5.828, 4.55, 19.955], [6.696, 9.586, 15.817], [10.785, 4.878, 19.942], [9.37, 2.944, 22.505], [3.117, 3.085, 18.098], [3.005, 1.195, 22.23], [10.781, 4.691, 22.027], [9.192, 3.343, 16.344], [3.008, 8.197, 22.231], [5.531, 4.698, 22.042], [4.574, 1.642, 18.283], [10.737, 9.949, 23.978], [8.252, 1.192, 22.226], [4.363, 7.56, 18.12], [8.1, 10.0, 18.727], [7.974, 4.865, 14.601], [3.438, 2.14, 16.209], [5.526, 1.031, 12.349], [4.441, 0.069, 14.413], [7.027, 4.331, 17.656], [10.261, 9.955, 14.957], [8.284, 7.904, 14.46], [6.378, 2.452, 15.39], [2.649, 6.287, 12.851], [5.535, 8.326, 16.597], [9.505, 1.073, 18.345], [8.892, 1.583, 14.404], [0.29, 5.913, 12.031], [6.767, 6.707, 16.459], [2.714, 4.251, 14.584], [10.546, 4.546, 14.314], [1.802, 10.336, 16.896], [6.548, 4.344, 15.773], [9.402, 6.109, 16.318]]}, "run_times": ["melt and quench of 2 cells with the learned potential PET-MAD, 64 runs (163 atoms): 2,901 to 10,385 s each on 4 vCPUs (AMD EPYC, Intel Xeon).", "r²SCAN relaxation, 127 runs (163 atoms): 127 to 1,508 s each on 16 vCPUs (AMD EPYC, Intel Xeon).", "HSE06 single point, 4 runs (163 atoms): 476 to 915 s each on 16 vCPUs (AMD EPYC, Intel Xeon)."]}